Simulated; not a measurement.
{"formula": "ScRuAs", "space_group": "P-62m", "property": "electric field gradients and quadrupole couplings", "method": {"name": "r²SCAN", "program": "dft", "known_error": "In our tests on 74 crystals, 83 quadrupole couplings of various elements lay typically 10% from the measured ones, and within 25% four times in five, though small ones can be far off."}, "notes": ["The gradients are for atoms at rest. Vzz is the tensor's principal value of largest size. A coupling is the size of eQVzz/h, for the isotope's tabulated quadrupole moment Q (Stone, IAEA, INDC(NDS)-0833, 2021). A site's number counts its element's sites in the structure's order."], "caution": "Some of these results are doubtful; see the notes after them.", "values": {"sites": {"Sc": {"Vzz_1e21_V_per_m2": -1.48, "asymmetry": 0.69, "isotope": "45Sc", "quadrupole_coupling_size_MHz": 7.88, "highest_NQR_line_MHz": 1.6}, "Ru": {"Vzz_1e21_V_per_m2": -1.47, "asymmetry": 0.71, "isotope": "101Ru", "quadrupole_coupling_size_MHz": 16.4, "highest_NQR_line_MHz": 4.54}, "As1": {"Vzz_1e21_V_per_m2": -3.73, "asymmetry": 0.0, "Vzz_axis": "along c", "isotope": "75As", "quadrupole_coupling_size_MHz": 28.0, "highest_NQR_line_MHz": 14.0}, "As2": {"Vzz_1e21_V_per_m2": -7.81, "asymmetry": 0.0, "Vzz_axis": "along c", "isotope": "75As", "quadrupole_coupling_size_MHz": 58.7, "highest_NQR_line_MHz": 29.4}}}, "structure": {"cell": {"a": 6.694, "c": 3.745}, "sites": [["Sc", "3f", 0.4091, 0, 0], ["Ru", "3g", 0.7565, 0, 0.5], ["As", "1a", 0, 0, 0], ["As", "2d", "1/3", "2/3", 0.5]], "relaxed_in": "r²SCAN", "starting_structure": "a calculated one, made by putting other elements into a structure from the Materials Project or the Crystallography Open Database and relaxing it with the learned potential PET-OMat"}, "ground_state": {"method": "r²SCAN", "program": "dft", "energy_above_hull_meV_per_atom": 0, "magnetic_order": "none"}, "notes_on_the_results": {"notes": ["By Löwdin's projections, As1's p orbital along the axis of Vzz holds 1.18 electrons, and the two across it 1.20 each on average; As2's p orbital along the axis of Vzz holds 1.38 electrons, and the two across it 1.29 each on average. These counts move charge from anions to cations, so they compare only between sites with like neighbours, and to about 0.03 electron. In our tests an imbalance of under 0.2 electron followed the gradient poorly.", "At Sc and Ru, a coarser mesh of k-points may change the gradient by up to a quarter, or by 0.04 × 10²¹ V/m² where it is small."]}, "run_times": {"this_property": ["r²SCAN single point with electric field gradients (9 atoms, 3,168 k-points): 20 s on 16 vCPUs (AMD EPYC).", "r²SCAN single point with electric field gradients (9 atoms, 1,700 k-points): 43 s on 4 vCPUs (AMD EPYC).", "r²SCAN single point (9 atoms, 832 k-points): 31 s on 4 vCPUs (AMD EPYC).", "Together these used 10 vCPU-minutes."]}}